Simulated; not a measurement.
{"formula": "AgAsO2", "space_group": "C2", "property": "spin–orbit splittings at the band edges", "method": {"name": "r²SCAN with spin–orbit coupling", "program": "dft", "known_error": "In our tests on 11 semiconductors with no atom heavier than tellurium, r²SCAN's split-off energies were typically 5% under the measured ones (in Carrier and Wei, arXiv:cond-mat/0403409), while its gaps are usually too narrow, and its spin splittings have had only one test against measurement (Sakano et al., arXiv:1205.3005)."}, "notes": ["The bands, and so the gap, were made self-consistent with spin–orbit coupling, with no atom moved.", "Coordinates of k are in the reciprocal axes of the conventional cell.", "The remaining notes are on the crystal's structure and ground state.", "r²SCAN puts Cu's and Ag's filled d levels too high, so such a compound's gap is typically 0.8 to 1.5 eV too narrow, and can close."], "values": {"r²SCAN_gap_without_the_coupling_eV": 2.76, "r²SCAN_gap_with_the_coupling_eV": 2.73, "valence_top_at": "near k = (0.92, 0, −0.58)", "conduction_bottom_at": "near k = (0.54, 0, 0.19)", "valence_spin_splitting_meV": 2, "valence_spin_splitting_coefficient_α_eV_Å": "under 0.05", "conduction_spin_splitting_meV": 34}, "structure": {"cell": {"a": 9.373, "b": 4.515, "c": 6.743, "beta": 110.75}, "sites": [["Ag", "4c", 0.1142, 0, 0.3272], ["As", "4c", 0.1657, 0.9406, 0.8324], ["O", "4c", 0.2131, 0.5579, 0.9033], ["O", "4c", 0.2255, 0.4964, 0.3197]], "relaxed_in": "r²SCAN", "starting_structure": "a calculated one from the Materials Project"}, "ground_state": {"method": "r²SCAN", "program": "dft", "energy_above_hull_meV_per_atom": 53, "magnetic_order": "none"}, "notes_on_the_results": {"notes": ["Without the coupling, neither edge is a threefold level that lies clear of the other bands, so no split-off energy is given.", "Spins at the valence edge: the band's two branches lie 2.2 meV apart. The edge lies 0.118 Å⁻¹ from the zone-boundary point k = (1, 0, −0.5), where time reversal makes them meet, and 2.1 meV higher than the band there. Near that point they have no splitting that is linear in k, or one with a coefficient under 0.05 eV Å. The fit gives about 0.034, which is too small to be resolved here.", "Spins at the conduction edge: the band's two branches lie 34 meV apart, with their spins roughly along [1 0 1]. The edge is a valley away from the k-points at which time reversal makes them meet, so it has no linear coefficient. Of such points the band comes nearest to the edge at the zone-boundary point k = (0, 0, 0.5), 210 meV higher, near which its branches part by 2αk, with α of 0.14 eV Å roughly along [0 0 1] and next to nothing across it."]}, "run_times": {"this_property": ["r²SCAN+SOC single point with band energies (8 atoms, 72 k-points, with a search for the band edges over many further k-points): 26 s on 16 vCPUs (AMD EPYC)."]}}